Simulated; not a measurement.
{"title": "Surface group's replacement, on hydroxylated bixbyite In₂O₃(111), with 3.4 bridging OH per nm²: EtSH replaces a surface OH with SEt, releasing H₂O", "sort": "surface group's replacement", "process": "Steps of this sort occur in a surface's treatment before or during atomic layer deposition. These molecules and this surface are one of many combinations that were calculated for comparison, and need not be a working process.", "equation": "OH* + EtSH → SEt* + H₂O", "notation": "A star marks what is bound to the surface.", "surface": "hydroxylated bixbyite In₂O₃(111), with 3.4 bridging OH per nm²", "molecules": ["EtSH, ethanethiol", "H₂O, water"], "series": [{"series": "on several surfaces: EtSH replaces a surface OH with SEt, releasing H₂O", "what_changes": "the surface", "here": "hydroxylated bixbyite In₂O₃(111), with 3.4 bridging OH per nm²"}, {"series": "on hydroxylated bixbyite In₂O₃(111), with 3.4 bridging OH per nm²: HY replaces a surface OH with Y, releasing H₂O", "what_changes": "the molecule HY", "here": "EtSH"}], "method": {"slab": "The slab was cut from the bulk crystal, with 3 trilayers, of which the lowest is held. Water was split on it, at places that were sought with the learned potential PET-MAD and ranked in r²SCAN+rVV10. Its back has the same ending, which is held too. The cell has r²SCAN+rVV10's own lattice constants. For this record DFT relaxed all but the 49 held atoms of the slab's 138 (In₄₈H₁₂O₇₈), in a periodic cell of 14.32 by 14.32 Å at 120° (1.78 nm²) that is 27.5 Å high.", "dft": "Plane-wave PAW DFT in our DFT code, with a cutoff of 540 eV (around which the plane waves fade out), the Γ point alone, Gaussian smearing of 0.01 eV and a dipole correction. Each gas is one molecule in a box, at the same cutoff. Structures were converged on r²SCAN+rVV10's own forces, to 0.03 eV/Å unless a doubt says otherwise, by our optimiser, in which a learned potential only chooses the next point. Each energy is then a single point with a search for lower electronic states, magnetic ones included. The values in HSE06-D3(BJ), rev-vdW-DF2, RPBE and ωB97M-V are such single points on r²SCAN+rVV10's structures, and not those methods' own minima or saddles. RPBE has no dispersion term, so can put a state that dispersion binds, as it does a large adsorbed molecule, far too high.", "search": "Paths were searched with the potential PET-MAD (PET-MAD-S 1.6, learned from r²SCAN without spin), with D3(BJ) added. From 4 choices of reacting atoms it relaxed 224 poses with the bonds half made, tried to climb from 33 of them to saddles, and drove the bonds from 20 other starts, and found 34 paths, repeats included. The choices were of these sorts: in place of an OH bonded to two In, with the molecule's hydrogen going straight to the OH; in place of an OH bonded to two In, with the molecule's proton passed on by an OH bonded to three In. A second learned potential made 169 further searches for saddles and relaxed 200 poses of the adsorbed gas. The path that is given began as the second potential's proposal. 8 of the lowest paths were then tried in DFT. The record gives one that runs downhill from the gas if there is one, and otherwise the lowest, preferring those without side reactions. Each saddle has a negative curvature in DFT, and was followed down on both sides. A lower path, or another reaction altogether, may exist. Any barrier between the gas and the path's start wasn't searched for in DFT.", "zero_point_terms": "They are harmonic, from the vibrations of 19 atoms at and around the reacting bonds, with all the others held. Each is for r²SCAN+rVV10's own states, and needn't suit a method whose value is between others. None is given for a value whose free molecule isn't wholly among those atoms.", "warnings": "The optimiser's points go through the program's interface for dynamics, which can warn of a trajectory's energy whenever the search jumps to an unrelated structure. A real change of electronic state at a given structure shows against its single point, and is then listed as a doubt."}, "known_errors": ["This sort of step hasn't been checked against measurements. Where 17 of our saddles' energies from the gas were set against experiments, mostly for small molecules on silicon and metals, r²SCAN+rVV10 was off by 0.38 eV on average (70% of their mean size), and too low in 16. On the same structures the error was 0.30 eV (55%) in rev-vdW-DF2, 0.28 eV (51%) in RPBE.", "In 97 random steps of this kind, searched with one potential, a second search with twice the tries found a path more than 0.1 eV lower, or one with no barrier, in 16, where barriers averaged 0.9 eV. Three slower ones hadn't ended, and neither search can find a mechanism that wasn't among its routes.", "On our structures, mostly of non-metals, VASP's single points repeated 133 of r²SCAN+rVV10's barriers to 0.008 eV on average (1% of their mean size), and 159 reaction energies to 0.012 eV (1%). A finer k-mesh moved such values by under 0.01 eV on average (under 1%), and by 0.17 eV at most.", "Energies are electronic ones, extrapolated to no smearing, with no zero-point, thermal or entropy terms and no spin–orbit coupling. They hold for this slab and coverage, and the slab's size wasn't varied for this case."], "doubts": ["Some of these results are doubtful; see the notes after them."], "reacting_bonds": {"site_and_mechanism": "in place of an OH bonded to two In, with the molecule's hydrogen going straight to the OH", "bonds_to_form": ["H147–O130", "In109–S141"], "bonds_to_break": ["S141–H147"], "bonds_free_to_break_or_stay": ["In109–O130", "In115–O130"]}, "outcome": "One saddle was found on the path. The path's largest rise is from the path's end to the products apart.", "values": [{"quantity": "barrier, for a later part of the step", "definition": "The energy of the saddle less that of the path's start.", "eV": {"r²SCAN+rVV10": 0.26, "HSE06-D3(BJ)": 0.3, "rev-vdW-DF2": 0.24, "RPBE": 0.31, "ωB97M-V": 0.24}, "agreement": "The slab's 4 methods with dispersion span 0.06 eV, or 23% of r²SCAN+rVV10's value.", "zero_point_term_to_add_eV": {"r²SCAN+rVV10": 0.0}}, {"quantity": "saddle's energy from the gas, for a later part of the step", "definition": "The energy of the saddle less that of the reactants apart. It's negative where the saddle lies below the gas's level.", "eV": {"r²SCAN+rVV10": -1.04, "HSE06-D3(BJ)": -1.17, "rev-vdW-DF2": -0.85, "RPBE": -0.01, "ωB97M-V": -0.96}, "agreement": "The slab's 4 methods with dispersion agree on the sign, and span 0.32 eV, or 31% of r²SCAN+rVV10's value."}, {"quantity": "reverse barrier, for a part of the step", "definition": "The energy of the saddle less that of the path's end.", "eV": {"r²SCAN+rVV10": 0.45, "HSE06-D3(BJ)": 0.49, "rev-vdW-DF2": 0.53, "RPBE": 0.65, "ωB97M-V": 0.45}, "agreement": "The slab's 4 methods with dispersion span 0.08 eV, or 18% of r²SCAN+rVV10's value.", "zero_point_term_to_add_eV": {"r²SCAN+rVV10": 0.01}}, {"quantity": "largest rise", "definition": "Each method's own largest rise from one state to a later one, between the reactants and the products, among the states that it calculated. In r²SCAN+rVV10 it's from the path's end to the products apart.", "eV": {"r²SCAN+rVV10": 0.8, "HSE06-D3(BJ)": 0.75, "rev-vdW-DF2": 0.74, "RPBE": 0.37, "ωB97M-V": 0.73}, "agreement": "The slab's 4 methods with dispersion span 0.07 eV, or 9% of r²SCAN+rVV10's value.", "zero_point_term_to_add_eV": {"r²SCAN+rVV10": -0.09}}, {"quantity": "adsorption energy", "definition": "The energy of the adsorbed complex less that of the reactants apart. It's negative where the gas binds, before it reacts. Only places near the reacting sites were searched.", "eV": {"r²SCAN+rVV10": -0.88, "HSE06-D3(BJ)": -0.92, "rev-vdW-DF2": -0.72, "RPBE": 0.14, "ωB97M-V": -0.84}, "agreement": "The slab's 4 methods with dispersion agree on the sign, and span 0.20 eV, or 23% of r²SCAN+rVV10's value. RPBE, without dispersion, has the opposite sign to r²SCAN+rVV10."}, {"quantity": "reaction energy", "definition": "The energy of the products apart less that of the reactants apart. It's negative where the step releases energy. The surface after was relaxed from this path's end, and may not be in its lowest form.", "eV": {"r²SCAN+rVV10": -0.68, "HSE06-D3(BJ)": -0.91, "rev-vdW-DF2": -0.65, "RPBE": -0.29, "ωB97M-V": -0.67}, "agreement": "The slab's 4 methods with dispersion agree on the sign, and span 0.26 eV, or 38% of r²SCAN+rVV10's value. RPBE, without dispersion, has the same sign as r²SCAN+rVV10."}, {"quantity": "reaction energy before anything leaves", "definition": "The energy of the path's end less that of the reactants apart.", "eV": {"r²SCAN+rVV10": -1.48, "HSE06-D3(BJ)": -1.66, "rev-vdW-DF2": -1.38, "RPBE": -0.66, "ωB97M-V": -1.41}, "agreement": "The slab's 4 methods with dispersion agree on the sign, and span 0.28 eV, or 19% of r²SCAN+rVV10's value. RPBE, without dispersion, has the same sign as r²SCAN+rVV10."}, {"quantity": "desorption energy of what leaves", "definition": "The energy of the products apart less that of the path's end. It includes the surface's relaxation afterwards, and no barrier to it was searched for.", "eV": {"r²SCAN+rVV10": 0.8, "HSE06-D3(BJ)": 0.75, "rev-vdW-DF2": 0.74, "RPBE": 0.37, "ωB97M-V": 0.73}, "agreement": "The slab's 4 methods with dispersion agree on the sign, and span 0.07 eV, or 9% of r²SCAN+rVV10's value. RPBE, without dispersion, has the same sign as r²SCAN+rVV10.", "zero_point_term_to_add_eV": {"r²SCAN+rVV10": -0.09}}], "notes": ["Where two minima follow each other on the path, the saddle between them wasn't located. They can differ in conformation or in bonding.", "A separate search over sites and conformers found no product of this equation alone that lies more than 0.05 eV below this path's.", "No rate is given, since the barrier or the vibrations that were calculated don't support one."], "states": {"about": "All of these are r²SCAN+rVV10's, unless a key names another method. An atom's number is its place in the cell, and a bonded neighbour is any atom within about 1.3 times the sum of the covalent radii, which at a saddle can be a mere contact. Energies count from the surface before the step, with any arriving gas far away. An imaginary wavenumber is from DFT's curvature along a direction that the optimiser's model gave, so its size is a lower limit. Stiff vibrations are the harmonic ones above 1300 cm⁻¹, of the atoms around the reacting bonds alone. A slab's gap and edges are those of the whole thin slab at its k-points, surface states and underside included, so they aren't the material's own. Where a molecule has no bound empty level, its LUMO is a state of its box. The dipole is the whole cell's, and is positive where its positive end is on top.", "in_order": [{"state": "the surface before the step", "is": "a minimum", "lengths_Å": {"In109–O130": 2.29, "In115–O130": 2.25}, "stiff_vibrations_per_cm": [3812, 3833], "bonded_neighbours_Å": {"In109": "O118 2.16, O95 2.17, O122 2.21, O84 2.24, O99 2.27, O130 2.29", "In115": "O95 2.09, O96 2.15, O124 2.17, O130 2.25, O92 2.28, O128 2.31", "O130": "H138 0.96, In115 2.25, In109 2.29"}, "bader_charges_e": {"In109": 1.97, "In115": 1.97, "O130": -1.25}, "gap_eV": {"r²SCAN+rVV10": 1.77, "HSE06-D3(BJ)": 2.74}, "band_edges_from_the_vacuum_eV": {"r²SCAN+rVV10": {"highest_filled": -5.77, "lowest_empty": -4.0}, "HSE06-D3(BJ)": {"highest_filled": -6.43, "lowest_empty": -3.69}}, "dipole_e_Å": 0.02}, {"state": "the arriving gas", "is": "a molecule of C₂H₆S", "lengths_Å": {"S141–H147": 1.34}, "stiff_vibrations_per_cm": [1472, 2680, 3050, 3095], "bonded_neighbours_Å": {"S141": "H147 1.34, C140 1.82", "H147": "S141 1.34"}, "bader_charges_e": {"S141": 0.0, "H147": -0.06}, "homo_lumo_gap_eV": {"r²SCAN+rVV10": 5.41, "HSE06-D3(BJ)": 5.79}}, {"state": "the adsorbed complex", "is": "a minimum off the path, the lowest that was found with the gas whole, which may lie at another site", "energy_eV": -0.88, "lengths_Å": {"S141–H147": 1.34, "S141–In104": 2.8, "H144–In103": 2.76}, "stiff_vibrations_per_cm": [1480, 2676, 3053, 3112, 3813, 3817], "bonded_neighbours_Å": {"In103": "O101 2.07, O120 2.09, O79 2.18, O100 2.20, O97 2.22", "In104": "O99 2.11, O119 2.13, O101 2.21, O80 2.24, O96 2.25, S141 2.80", "S141": "H147 1.34, C140 1.83, In104 2.80", "H144": "C139 1.10", "H147": "S141 1.34"}, "bader_charges_e": {"In103": 1.89, "In104": 1.89, "S141": 0.01, "H144": -0.01, "H147": 0.0, "sum over the atoms from the gas": 0.08}, "gap_eV": {"r²SCAN+rVV10": 1.8, "HSE06-D3(BJ)": 2.76}, "dipole_e_Å": 0.24, "other_bonds_since_the_reactants": "In104–S141 formed"}, {"state": "the path's start", "is": "a minimum", "energy_eV": -1.29, "lengths_Å": {"H147–O130": 1.02, "In109–S141": 3.88, "S141–H147": 1.99, "In109–O130": 3.83, "In115–O130": 2.27}, "stiff_vibrations_per_cm": [1466, 1577, 2641, 3030, 3088, 3807, 3816], "bonded_neighbours_Å": {"In109": "O118 2.10, O84 2.13, O95 2.14, O122 2.17, O99 2.22", "In115": "O95 2.11, O96 2.12, O124 2.17, O92 2.19, O130 2.27, O128 2.32", "O130": "H138 0.96, H147 1.02, In115 2.27", "S141": "C140 1.84, In104 2.54", "H147": "O130 1.02"}, "bader_charges_e": {"In109": 1.9, "In115": 1.97, "O130": -1.22, "S141": -0.56, "H147": 0.59, "sum over the atoms from the gas": 0.06}, "gap_eV": {"r²SCAN+rVV10": 1.5, "HSE06-D3(BJ)": 2.27}, "dipole_e_Å": -0.04, "other_bonds_since_the_reactants": "In104–S141 formed"}, {"state": "the saddle", "is": "a saddle", "energy_eV": -1.04, "lengths_Å": {"H147–O130": 0.97, "In109–S141": 3.39, "S141–H147": 2.55, "In109–O130": 4.75, "In115–O130": 2.45}, "angles_deg": {"S141–H147–O130": 126, "In109–O130–H147": 50, "In115–O130–H147": 99, "H147–S141–In109": 89, "O130–In109–S141": 42}, "imaginary_wavenumber_per_cm": 55, "stiff_vibrations_per_cm": [1453, 1614, 3030, 3082, 3083, 3699, 3803], "bonded_neighbours_Å": {"In109": "O118 2.10, O95 2.14, O84 2.14, O122 2.18, O99 2.24", "In115": "O95 2.11, O96 2.11, O92 2.22, O124 2.28, O128 2.30, O130 2.45", "O130": "H147 0.97, H138 1.00, In115 2.45", "S141": "C140 1.84, In104 2.57", "H147": "O130 0.97"}, "bader_charges_e": {"In109": 1.91, "In115": 1.94, "O130": -1.24, "S141": -0.6, "H147": 0.59}, "gap_eV": {"r²SCAN+rVV10": 1.28, "HSE06-D3(BJ)": 2.03}, "dipole_e_Å": -0.12, "other_bonds_since_the_reactants": "In104–S141 formed"}, {"state": "intermediate 1", "is": "a minimum", "energy_eV": -1.28, "lengths_Å": {"H147–O130": 0.96, "In109–S141": 3.2, "S141–H147": 4.41, "In109–O130": 6.1, "In115–O130": 3.34}, "other_bonds_since_the_reactants": "In104–S141 and In115–S141 formed"}, {"state": "the path's end", "is": "a minimum", "energy_eV": -1.48, "lengths_Å": {"H147–O130": 0.96, "In109–S141": 2.68, "S141–H147": 4.74, "In109–O130": 6.13, "In115–O130": 3.57}, "stiff_vibrations_per_cm": [1468, 1665, 3033, 3054, 3081, 3797, 3856], "bonded_neighbours_Å": {"In109": "O118 2.14, O95 2.20, O122 2.21, O84 2.22, O99 2.31, S141 2.68", "In115": "O95 2.10, O96 2.16, O124 2.22, O92 2.23, O128 2.30, S141 2.66", "O130": "H147 0.96, H138 1.00", "S141": "C140 1.84, In115 2.66, In109 2.68", "H147": "O130 0.96"}, "bader_charges_e": {"In109": 1.87, "In115": 1.88, "O130": -1.23, "S141": -0.56, "H147": 0.57}, "gap_eV": {"r²SCAN+rVV10": 1.58, "HSE06-D3(BJ)": 2.37}, "dipole_e_Å": -0.03, "other_bonds_since_the_reactants": "In115–S141 formed"}, {"state": "the surface after the step", "is": "a minimum", "lengths_Å": {"In109–S141": 2.69}, "stiff_vibrations_per_cm": [1475, 3036, 3079, 3809], "bonded_neighbours_Å": {"In109": "O118 2.14, O95 2.18, O122 2.21, O84 2.23, O99 2.31, S141 2.69", "In115": "O95 2.10, O96 2.17, O124 2.18, O92 2.25, O128 2.33, S141 2.66", "S141": "C140 1.84, In115 2.66, In109 2.69"}, "bader_charges_e": {"In109": 1.88, "In115": 1.88, "S141": -0.57}, "gap_eV": {"r²SCAN+rVV10": 1.55, "HSE06-D3(BJ)": 2.34}, "band_edges_from_the_vacuum_eV": {"r²SCAN+rVV10": {"highest_filled": -5.55, "lowest_empty": -4.0}, "HSE06-D3(BJ)": {"highest_filled": -6.06, "lowest_empty": -3.73}}, "dipole_e_Å": -0.01, "other_bonds_since_the_reactants": "In115–S141 formed"}, {"state": "the leaving gas", "is": "a molecule of H₂O", "lengths_Å": {"H147–O130": 0.96}, "stiff_vibrations_per_cm": [1642, 3810, 3913], "bonded_neighbours_Å": {"O130": "H147 0.96, H138 0.96", "H147": "O130 0.96"}, "bader_charges_e": {"O130": -1.14, "H147": 0.57}, "homo_lumo_gap_eV": {"r²SCAN+rVV10": 7.22, "HSE06-D3(BJ)": 7.97}}]}, "structures": {"about": "Positions in Å of the reacting groups and the atoms that hold them, with the vacuum along +z. The slab is periodic in its plane, so two bonded atoms may be printed a cell apart. The minima and saddles are r²SCAN+rVV10's.", "the path's start": "O84 6.85 0.10 12.04; O92 12.70 0.96 13.28; O95 9.06 0.73 13.63; O96 10.77 -1.74 13.53; O99 7.47 -2.07 13.69; In104 9.22 -3.31 14.12; In109 7.10 0.07 14.16; In115 10.97 0.20 14.37; O118 5.30 -0.79 14.79; O122 7.02 2.12 14.90; O124 10.90 2.28 14.97; O128 12.72 -0.96 15.35; O130 10.16 -0.26 16.45; H138 9.71 0.49 16.85; C139 8.95 -5.00 17.99; C140 9.55 -3.66 17.60; S141 8.43 -2.74 16.47; H142 9.64 -5.54 18.66; H143 8.00 -4.87 18.51; H144 8.78 -5.61 17.11; H145 9.71 -3.03 18.48; H146 10.50 -3.80 17.09; H147 9.52 -1.06 16.48", "the saddle": "O84 6.87 0.10 12.08; O92 12.65 0.96 13.32; O95 9.08 0.72 13.69; O96 10.83 -1.73 13.45; O99 7.45 -2.11 13.70; In104 9.25 -3.24 14.11; In109 7.11 0.05 14.21; In115 10.94 0.13 14.46; O118 5.29 -0.80 14.79; O122 7.00 2.12 14.89; O124 10.88 2.34 14.98; O128 12.73 -1.02 15.34; O130 11.02 0.64 16.85; H138 10.90 1.55 16.46; C139 9.73 -3.94 17.93; C140 10.24 -2.60 17.43; S141 9.06 -1.83 16.25; H142 10.44 -4.37 18.64; H143 8.76 -3.83 18.43; H144 9.61 -4.63 17.10; H145 10.37 -1.90 18.25; H146 11.19 -2.74 16.93; H147 10.14 0.31 17.10", "the path's end": "O84 6.88 0.06 12.15; O92 12.62 0.94 13.30; O95 9.13 0.85 13.52; O96 10.76 -1.75 13.50; O99 7.53 -2.20 13.80; In104 9.27 -3.34 13.94; In109 7.27 0.03 14.34; In115 10.88 0.17 14.47; O118 5.34 -0.80 14.77; O122 7.04 2.15 14.89; O124 10.91 2.30 15.08; O128 12.66 -0.95 15.38; O130 12.34 1.84 17.27; H138 11.68 2.11 16.56; C139 7.50 0.71 18.09; C140 8.91 0.65 17.52; S141 9.06 -0.64 16.23; H142 7.45 1.45 18.89; H143 6.79 1.00 17.31; H144 7.21 -0.26 18.50; H145 9.20 1.62 17.09; H146 9.64 0.40 18.29; H147 12.19 2.45 17.99"}, "notes_on_the_results": {"doubts": ["At the path's start S141–H147 parted already. No saddle was located for that, and one may lie higher.", "One of the potential's lowest adsorbed complexes reacted as DFT relaxed it, by this step or another, so there may be a way with no barrier, or a deeper well before the saddle.", "The barrier counts from the path's start, in which a bond has already changed, and which lies 0.41 eV below the whole adsorbed gas."]}, "run_times": ["search for the step's paths with the learned potential PET-MAD and D3(BJ) (147 atoms): 6,917 s on 16 vCPUs (Intel Xeon).", "first guesses at the step's saddles with the learned potential PET-MAD and D3(BJ) (147 atoms): 578 s on 16 vCPUs (AMD EPYC).", "searches for saddles and their ends with a learned potential, and not DFT, 3 runs (147 atoms): 43 to 433 s each on one shared H100.", "turning groups about their bonds, with no energies: 3 s on 4 vCPUs (AMD EPYC).", "relaxations with a learned potential, and not DFT, 2 runs (144 to 147 atoms): 41 to 48 s each on one shared H100.", "checks of the proposed structures with the learned potential PET-MAD and D3(BJ), 2 runs (147 atoms): 49 to 240 s each on 8 vCPUs (AMD EPYC).", "r²SCAN+rVV10 relaxation in our DFT code, with the learned potential PET-MAD choosing the steps, 11 runs (138 to 147 atoms): 59 to 357 s each on 16 vCPUs (AMD EPYC, Intel Xeon).", "r²SCAN+rVV10 single point in our DFT code, with a search for lower electronic states, 15 runs (138 to 147 atoms): 74 to 399 s each on 16 vCPUs (AMD EPYC, Intel Xeon, Intel Xeon 6975P-C).", "r²SCAN+rVV10 relaxation of a molecule in our DFT code, with the learned potential PET-MAD choosing the steps, 2 runs (3 to 9 atoms): 17 to 20 s each on 8 vCPUs (AMD EPYC, Intel Xeon).", "r²SCAN+rVV10 single point of a molecule in our DFT code, with a search for lower electronic states, 2 runs (3 to 9 atoms): 15 to 19 s each on 8 vCPUs (AMD EPYC).", "r²SCAN+rVV10 search for saddles and their ends in our DFT code, with the learned potential PET-MAD choosing the steps (147 atoms): 6,761 s on 16 vCPUs (Intel Xeon).", "search for the lowest product with the learned potential PET-MAD and D3(BJ) (147 atoms): 520 s on 16 vCPUs (AMD EPYC).", "rev-vdW-DF2 single point of a molecule in our DFT code, with a search for lower electronic states, 2 runs (3 to 9 atoms): 19 to 57 s each on 8 vCPUs (AMD EPYC, Intel Xeon).", "RPBE single point of a molecule in our DFT code, with a search for lower electronic states, 2 runs (3 to 9 atoms): 13 to 16 s each on 8 vCPUs (Intel Xeon).", "HSE06-D3(BJ) single point of a molecule in our DFT code, with a search for lower electronic states, 2 runs (3 to 9 atoms): 21 to 27 s each on 8 vCPUs (Intel Xeon).", "ωB97M-V single point of a molecule in our DFT code, with a search for lower electronic states, 2 runs (3 to 9 atoms): 62 to 75 s each on 8 vCPUs (AMD EPYC, Intel Xeon).", "rev-vdW-DF2 single point in our DFT code, with a search for lower electronic states, 2 runs (138 to 147 atoms): 66 to 68 s each on 16 vCPUs (AMD EPYC).", "RPBE single point in our DFT code, with a search for lower electronic states, 2 runs (138 to 147 atoms): 53 to 191 s each on 16 vCPUs (AMD EPYC, Intel Xeon).", "HSE06-D3(BJ) single point in our DFT code, with a search for lower electronic states (138 atoms): 20 s on one H200.", "ωB97M-V single point in our DFT code, with a search for lower electronic states (138 atoms): 40 s on one H200.", "rev-vdW-DF2 single points on 4 structures in our DFT code, with a search for lower electronic states (147 atoms): 441 s on 16 vCPUs (AMD EPYC).", "RPBE single points on 4 structures in our DFT code, with a search for lower electronic states (147 atoms): 204 s on 16 vCPUs (AMD EPYC).", "HSE06-D3(BJ) single points on 4 structures in our DFT code, with a search for lower electronic states (147 atoms): 1,659 s on 16 vCPUs (AMD EPYC).", "ωB97M-V single points on 4 structures in our DFT code, with a search for lower electronic states (147 atoms): 11,420 s on 16 vCPUs (Intel Xeon).", "r²SCAN+rVV10 force constants by finite differences in our DFT code, 6 runs (138 to 147 atoms): 1,757 to 4,361 s each on 16 vCPUs (AMD EPYC, Intel Xeon).", "r²SCAN+rVV10 force constants by finite differences in our DFT code, 2 runs (3 to 9 atoms): 64 to 440 s each on 8 vCPUs (Intel Xeon).", "HSE06-D3(BJ) single point in our DFT code, with a search for lower electronic states (147 atoms): 915 s on 16 vCPUs (Intel Xeon).", "ωB97M-V single point in our DFT code, with a search for lower electronic states (147 atoms): 1,000 s on 16 vCPUs (AMD EPYC)."]}